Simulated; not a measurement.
{"formula": "ZrMo6S8", "space_group": "R-3", "property": "orbital make-up of the electronic states", "method": {"name": "r²SCAN, with Löwdin's projections of the states", "program": "our DFT code", "known_error": "In our tests on 61 crystals, our DFT code and VASP agreed within 0.05 eV on a centre and 1 point on a share nine times in ten, but another choice of orbitals often changes a share by 10 to 60% of itself, and typically moves a centre by 0.1 eV, or by 0.3 for an early metal's d and 0.7 for a metal's p."}, "notes": ["Our DFT code projects the states on free atoms' orbitals, made orthogonal by Löwdin's method, and our own script averages over energy, so counts and shares are approximate.", "A shell's centre is the mean energy of the middle 80% of its filled states, over all its element's atoms, and its marks are the means around their 10% and 90% points. Its count includes its share of the bonds, so a formally empty shell has one too.", "Energies are from the valence-band top, and states are counted down to −17 eV. A shell may have gaps between its marks, so its centre is a mean and needn't be a level. Weight in a distant band can pull a mark far out, and the centre too.", "The shares of the highest filled and the lowest empty state are means over any states that are degenerate with them. Those within 0.3 eV can differ, since a flatter band nearby can outweigh that state.", "The rest of the states lies in shells that aren't named, such as most elements' outer s, or in no orbital, as between the atoms. Most metals' empty p shells aren't projected on, so their neighbours' counts and shares take in part of that weight."], "caution": "The crystal's structure or ground state is in some doubt; see the notes after the results.", "structure": {"cell": {"a": 9.054, "c": 11.074}, "sites": [["Zr", "3a", 0, 0, 0], ["Mo", "18f", 0.0203, 0.1779, 0.4002], ["S", "6c", 0, 0, 0.2313], ["S", "18f", 0.0089, 0.6199, 0.7482]], "relaxed_in": "r²SCAN", "starting_structure": "a calculated one from the Alexandria database"}, "values": {"filled_shells": {"Zr 4d": {"electrons_per_atom": 2.6, "centre_eV": null, "lower_mark_eV": null, "upper_mark_eV": -0.6}, "Mo 4d": {"electrons_per_atom": 5.2, "centre_eV": -2.84, "lower_mark_eV": -7.2, "upper_mark_eV": -0.7}, "S 3p": {"electrons_per_atom": 4.5, "centre_eV": -4.29, "lower_mark_eV": -6.3, "upper_mark_eV": -1.8}}, "shares_within_0.3_eV_of_the_valence_band_top_percent": {"Mo 4d": 65, "S 3p": 23, "Zr 4d": 8, "the rest": 5}, "shares_within_0.3_eV_of_the_conduction_band_bottom_percent": {"Zr 4d": 62, "Mo 4d": 28, "S 3p": 6, "the rest": 5}, "shares_of_the_highest_filled_state_percent": {"Mo 4d": 64, "S 3p": 27, "Zr 4d": 4, "the rest": 5}, "shares_of_the_lowest_empty_state_percent": {"Zr 4d": 64, "Mo 4d": 31, "S 3p": 2, "the rest": 3}}, "ground_state": {"method": "r²SCAN", "program": "our DFT code", "energy_above_hull_meV_per_atom": 16, "magnetic_order": "none"}, "notes_on_the_results": {"notes": ["Part of Zr 4d lies far down, among the s bands, which pull its lower mark down to −9.6 eV, and can pull its centre too, which comes out at −3.68 eV, so neither is given as a value.", "The remaining notes are on the crystal's structure and ground state.", "In r²SCAN, a gap as narrow as this crystal's is often half the real one, or less."]}, "run_times": {"this_property": ["Our DFT code, r²SCAN single point with density of states (15 atoms, 5×5×5 k-mesh, 9×9×9 k-mesh for the density of states): 22 s on 16 vCPUs (AMD EPYC)."]}}